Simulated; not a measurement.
{"formula": "CaHgSn", "space_group": "P6_3mc", "property": "plasma frequency and Fermi velocity", "method": {"name": "r²SCAN", "program": "The DFT code and BoltzTraP2 26.3.1", "known_error": "In our tests on 28 metals, its plasma frequencies missed the measured ones by 13% in the median and were mostly too high, most of all in the magnets Fe and FeSn, at 1.7 and 2.6 times the measured."}, "notes": ["BoltzTraP2 interpolated the bands from 13325 irreducible k-points. The sums over the Fermi surface are at 300 K, without spin–orbit coupling. The plasma frequency is Drude's, unscreened. All electrons are taken to have one mean free path λ, which isn't calculated. Correlations that make electrons heavier are left out."], "structure": {"cell": {"a": 4.834, "c": 7.809}, "sites": [["Ca", "2a", 0, 0, 0], ["Hg", "2b", "1/3", "2/3", 0.1854], ["Sn", "2b", "1/3", "2/3", 0.7873]], "relaxed_in": "r²SCAN", "starting_structure": "a calculated one from the Materials Project"}, "values": {"plasma_frequency_eV": 1.57, "rms_fermi_velocity_1e5_m_per_s": 4.51, "resistivity_times_mean_free_path_1e-16_ohm_m2": 101, "lowest_plasma_frequency_eV": 1.12, "highest_plasma_frequency_eV": 1.76, "resistivity_times_mean_free_path_along_best_axis_1e-16_ohm_m2": 83.5, "resistivity_times_mean_free_path_along_worst_axis_1e-16_ohm_m2": 176}, "ground_state": {"method": "r²SCAN", "program": "dft", "energy_above_hull_meV_per_atom": 0, "magnetic_order": "none"}, "notes_on_the_results": {"notes": ["The plasma frequency is 1.76 eV in the ab plane and 1.12 along c, with a root mean square of 1.57. On their own k-mesh, these sums have 0.12 states per eV and atom at the Fermi level.", "The resistivity times λ is 83.5 × 10⁻¹⁶ Ω m² in the ab plane and 176 along c, with a harmonic mean of 101."]}, "run_times": {"this_property": ["r²SCAN single point with band energies, 2 runs (6 atoms, 320 k-points): 17 s (bands at 56 k-points) and 29 s (bands at 120 k-points) on 4 vCPUs (AMD EPYC).", "r²SCAN single point with band energies, 15 runs (6 atoms, 320 k-points): from 9 s (bands at 280 k-points) to 78 s (bands at 3,332 k-points) on 16 vCPUs (AMD EPYC), summing to 8.3 min.", "BoltzTraP2, band interpolation and Boltzmann transport, 5 runs (6 atoms, 5 bands): from 4 s (56 irreducible k-points) to 29 s (1,820 irreducible k-points) on 4 vCPUs (AMD EPYC), summing to 49 s.", "BoltzTraP2, band interpolation and Boltzmann transport, 2 runs (6 atoms, 5 bands): 3.2 min (4,878 irreducible k-points) and 20 min (13,325 irreducible k-points) on 32 vCPUs (AMD EPYC).", "Together these used 15 vCPU-hours."]}}